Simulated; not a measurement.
{"formula": "CaBi2Cu2O4Te2", "space_group": "I4/mmm", "property": "optical response and colour of a metal", "method": {"name": "r²SCAN+rVV10", "program": "dft", "known_error": "In our tests on 21 metals, its reflectance near 633 nm missed the measured one by 4 percentage points in the median, but by 19 to 28 in copper, TiN and AuAl₂, and in an earlier test by 38 in VN."}, "notes": ["The spectrum is that of independent particles, without local fields or spin–orbit coupling. The free electrons' damping isn't calculated, but taken as 0.1 eV. The transitions between bands are smeared by 0.1 eV, and their lifetimes, which would smooth peaks and dips, are left out.", "A reflectance is a flat surface's at normal incidence, and the colour is that of its mirror reflection in daylight. They and ε are means over polarisations. The film is free-standing and has that mean ε, and the sunlight is AM1.5G. The sphere is far smaller than the wavelength, and a value for a range is a mean over photon energy. The dip is the lowest clear local minimum from 390 to 750 nm, and its place is only rough.", "Local fields would change ε most for light polarised perpendicular to its layers.", "The lowest plasmon is taken as the first energy at which ε₁ rises through zero with an ε₂ under 2, or under 5 if that zero is sharp. The strongest peak of energy loss can lie far higher."], "structure": {"cell": {"a": 3.865, "c": 27.731}, "sites": [["Ca", "2a", 0, 0, 0], ["Bi", "4e", 0, 0, 0.4117], ["Cu", "4d", 0, 0.5, 0.25], ["O", "8g", 0, 0.5, 0.0528], ["Te", "4e", 0, 0, 0.1879]], "relaxed_in": "r²SCAN+rVV10", "starting_structure": "a calculated one from the Alexandria database"}, "values": {"unscreened_plasma_energy_of_free_electrons_eV": 2.85, "least_unscreened_plasma_energy_over_polarisations_eV": 1.21, "polarisation_of_plasmon_and_onset": "across c", "lowest_plasmon_eV": 1.8, "interband_onset_eV": null, "width_of_clear_window_above_plasmon_eV": 0.0, "reflectance_percent": {"450 nm": 19, "550 nm": 11, "633 nm": 9, "650 nm": 10}, "permittivity_at_633_nm": {"ε1": 2.3, "ε2": 1.7}, "dip_in_reflectance": {"wavelength_nm": 600, "reflectance_percent": 7}, "interband_ε2": {"0.5 eV": 11, "0.75 eV": 21, "1 eV": 11, "1.25 eV": 4.7, "1.5 eV": 2.4, "2 eV": 1.5, "3 eV": 1.3, "5 eV": 8.7}, "colour_CIELAB": {"L*": 39, "a*": -1, "b*": -19, "C*": 19}, "sunlight_absorbed_by_an_opaque_piece_percent": 66, "daylight_through_a_10_nm_film_percent": 89, "width_of_hyperbolic_range_eV": 0.21, "absorption_of_a_small_sphere_in_water_um2_per_um3": {"400 to 700 nm": 5.0, "700 to 1350 nm": 22}, "mean_interband_ε2_from_800_to_2500_nm": 10}, "ground_state": {"method": "r²SCAN+rVV10", "program": "dft", "energy_above_hull_meV_per_atom": 62, "magnetic_order": "none"}, "notes_on_the_results": {"notes": ["The free electrons' plasma energy is 2.85 eV (3.4 across c and 1.2 along c). The plasmon is given for light polarised across c, where the crystal conducts best. With the transitions between bands, the lowest plasmon lies at 1.80 eV, where that polarisation's ε₁ rises through zero and ε₂, with the free electrons' part, is 1.3. By axis, the lowest plasmons are: 1.80 eV across c and 5.86 eV (a zero at 0.31 eV is too damped) along c.", "Up to 8 eV, the mean ε₂ of the transitions between bands has local peaks of 21 at 0.7 eV, 9.6 at 4.5 eV and 6.5 at 7.0 eV. For light polarised across c, the ε₂ of the transitions between bands is already over 1 at 0.3 eV, the lowest energy that is looked at, so no onset is given. But it falls under 1 higher up. Counting only energies below 5 eV, it stays there longest from 1.88 eV, and that stretch ends at 2.56 eV. It is over 1 at the plasmon, so no clear window, in which it would stay under 1, opens there.", "At 633 nm, by axis, ε is 1.3 + 1.1i across c and 4.5 + 2.8i along c. Depending on the polarisation, it reflects 5% across c and 17% along c, a contrast of 13 points by the unrounded values.", "Between 0.5 and 5 eV, a small sphere of it in water absorbs with its most prominent peak at 1.53 eV, where its cross-section for each volume is 45 μm² per μm³ and ε is −3.0 + 2.4i for the polarisation that absorbs most. The sphere's plasmon needs ε₁ near −3.5 and a small ε₂.", "From 1.39 eV to 1.60 eV the crystal is hyperbolic: ε₁ is negative for one polarisation and positive for another, and in both larger in size than ε₂. The loss matters least at 1.48 eV, where ε is −3.7 + 2.7i across c and 3.8 + 2.8i along c. Its lower end is set by the positive ε₁, and just beyond it ε is 2.8 + 2.9i along c. Its upper end is set by the negative ε₁, and just beyond it ε is −2.0 + 2.0i across c."]}, "run_times": {"this_property": ["r²SCAN+rVV10 single point with independent-particle optics (11 atoms, 288 k-points, 134 bands, k·p interpolation between the k-points): 94 s on 4 vCPUs (AMD EPYC)."]}}